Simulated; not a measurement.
{"formula": "MgCd7Te8", "space_group": "F-43m", "property": "electronic permittivity and Born charges", "method": {"name": "HSE06 perturbation theory, with the ions held, on the structure from r²SCAN+rVV10", "program": "dft", "known_error": "In our tests of HSE06 on 19 crystals without moments, the electronic permittivity was typically 2% from the measured one, and at worst 35% too low."}, "notes": ["Those differ slightly, which adds to the error of any difference between the runs, and can by itself fail a check.", "The structure's stability wasn't tested in HSE06.", "The values leave out spin–orbit coupling.", "The remaining notes are on the crystal's structure and ground state.", "The gap in r²SCAN+rVV10 is typically 20 to 30% too narrow, by our tests.", "With spin–orbit coupling a gap in r²SCAN+rVV10 is usually too narrow, so it needn't be nearer the real one than the gap without."], "caution": "Some of these results are doubtful; see the notes after them.", "values": {"electronic_permittivity": null, "refractive_index": null, "principal_refractive_indices": null, "birefringence": null, "reflectance_below_the_gap": null, "electronic_polarisability_Å3_per_formula_unit": null, "electronic_permittivity_tensor": null, "born_charges_e": null}, "structure": {"cell": {"a": 13.013}, "sites": [["Mg", "4a", 0, 0, 0], ["Cd", "4b", 0.5, 0.5, 0.5], ["Cd", "24g", 0.0007, 0.25, 0.25], ["Te", "16e", 0.1236, 0.1236, 0.1236], ["Te", "16e", 0.625, 0.625, 0.625]], "relaxed_in": "r²SCAN+rVV10", "starting_structure": "an ordered model of a disordered alloy, made by putting other elements into a structure from the Materials Project or the Crystallography Open Database and relaxing it with the learned potential PET-OMat"}, "ground_state": {"method": "r²SCAN+rVV10", "program": "dft", "energy_above_hull_meV_per_atom": 1, "magnetic_order": "none"}, "notes_on_the_results": {"notes": ["The numbers that follow are only as calculated, and are too unsure to count as results. The response to a field didn't converge with the k-points of our usual mesh, nor with those of a finer one.", "Electronic permittivity ε∞, with the ions held: 6.67. Well below the gap and above the vibrations, the mean gives a refractive index of 2.583.", "Born charges in e, as means over directions: Mg +1.94, Cd1 +2.17, Cd2 +2.19, Te1 −2.12, Te2 −2.20.", "Where the gap without exact exchange is narrow or closed, as it is here, HSE06's electronic permittivity can be far off.", "The remaining notes are on the crystal's structure and ground state.", "The ground state's band edges weren't searched for again with spin–orbit coupling, so its gap with that may be too wide."]}, "run_times": {"this_property": ["HSE06 single point (16 atoms, 16 k-points): 28 s on 16 vCPUs (AMD EPYC).", "HSE06 DFPT permittivity and Born charges with their ground state, 2 runs (16 atoms): 5.8 min (16 k-points) and 2.2 h (4×4×4 k-mesh) on 32 vCPUs (AMD EPYC).", "r²SCAN DFPT permittivity and Born charges with their ground state (16 atoms, 16 k-points): 60 s on 16 vCPUs (AMD EPYC).", "r²SCAN DFPT permittivity and Born charges with their ground state (16 atoms, 4×4×4 k-mesh, 4×4×4 k-mesh for the density and further k-points of its own for the field's response): 8.3 min on 4 vCPUs (Intel Xeon Platinum 8375C).", "r²SCAN DFPT permittivity and Born charges with their ground state (16 atoms, 4×4×4 k-mesh): 36 s on 16 vCPUs (AMD EPYC).", "Together these used 74 vCPU-hours."]}}